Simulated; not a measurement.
{"formula": "HfV2F8", "space_group": "C2/m", "property": "refractive index and optical absorption", "method": {"name": "r²SCAN+U by independent particles, moved to HSE06's gap, without excitons, local fields, phonons or spin–orbit coupling", "program": "dft", "known_error": "We have no test on magnets, and in our tests on 54 other crystals with direct gaps over 1.2 eV, it missed the refractive index measured below the gap by 3% on average."}, "notes": ["In a magnet one shift for all transitions is crude, and those within an ion's own shell, which colour many such crystals, are missing.", "The onsets share the error of HSE06's gap. In our tests on 44 magnetic insulators of 3d metals, HSE06 missed the measured gap, mostly an edge of absorption, by 0.7 eV on average, and was usually too wide.", "Coordinates of k are in the reciprocal axes of the conventional cell.", "The remaining notes are on the crystal's structure and ground state.", "In our tests on five chlorides and bromides, the gap in r²SCAN with a U was up to 1.5 eV too narrow. We have tested no fluoride, whose gap may be several eV too narrow.", "r²SCAN+U can choose the wrong magnetic order, or give one to a crystal that really has none."], "values": {"refractive_index_at_long_wavelengths": 1.56, "electronic_permittivity": 2.44, "refractive_index_at_589_nm": 1.58, "refractive_index_at_589_nm_by_polarisation": {"nearly perpendicular to the ab plane": 1.55, "along b": 1.59, "at 4° from a": 1.6}, "birefringence_at_long_wavelengths": 0.047, "birefringence_at_589_nm": 0.054, "abbe_number": 39, "onset_of_direct_absorption_at_1_per_μm_eV": 4.14, "onset_above_band_gap_eV": 0.45, "onset_of_direct_absorption_at_10_per_μm_eV": 4.24, "direct_absorption_at_589_nm_per_μm": 0, "efficiency_of_an_ideal_solar_cell_0.5_μm_thick_by_direct_absorption_percent": 0.0}, "structure": {"cell": {"a": 9.569, "b": 7.087, "c": 4.289, "beta": 93.86}, "sites": [["Hf", "2a", 0, 0, 0], ["V", "4i", 0.3823, 0, 0.7372], ["F", "4i", 0.1667, 0, 0.7446], ["F", "4i", 0.3998, 0, 0.2404], ["F", "8j", 0.0986, 0.2075, 0.246]], "relaxed_in": "r²SCAN+U (U = 1 eV on V)", "starting_structure": "a calculated one from the Alexandria database"}, "ground_state": {"method": "r²SCAN+U", "program": "dft", "energy_above_hull_meV_per_atom": 58, "magnetic_order": "antiferromagnetic"}, "notes_on_the_results": {"notes": ["Every transition is moved up by 1.12 eV, which makes the least direct gap 3.84 eV, as in HSE06. The band gap in HSE06 is 3.69 eV, and without phonons nothing is absorbed between the two.", "The transition across r²SCAN+U's least direct gap, at the zone-boundary point k = (1, 0, 0), is forbidden or nearly so: its Kane energy 2|p|²/m is under 0.01 eV. No transition at that point up to 3.0 eV higher has a mean Kane energy of 1 eV.", "Some polarisation reaches 1 per μm at 4.12 eV, and at 4.26 eV all of them do, a spread of 0.14 eV. The first polarisation lies along b and the last perpendicular to the ab plane, 90° apart.", "Up to 11 eV, the mean ε₂, smoothed by 0.1 eV, has peaks of 1.3 at 4.7 eV and 0.59 at 6.3 eV."]}, "run_times": {"this_property": ["HSE06 single point with band energies (11 atoms, 50 k-points, bands at 5 k-points, spin-polarised): 35 s on 16 vCPUs (AMD EPYC).", "r²SCAN+U single point with independent-particle optics (11 atoms, 288 k-points, 144-point k-mesh for the optics, 102 bands, k·p interpolation between the k-points, spin-polarised): 46 s on 16 vCPUs (AMD EPYC).", "r²SCAN+U single point with independent-particle optics (11 atoms, 288 k-points, 1 k-point for the optics, 33 empty bands, spin-polarised): 67 s on 16 vCPUs (AMD EPYC).", "Together these used 39 vCPU-minutes."]}}